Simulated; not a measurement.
{"formula": "YAlSi", "space_group": "Cmcm", "property": "Bader charges", "method": {"name": "r²SCAN, with Bader's analysis of the density", "program": "our DFT code", "known_error": "In our tests on over 100 crystals, our DFT code's and VASP's mean charges of an element differed by 0.01 e in the median, and by about 0.3 e at most, in perchlorates, where our DFT code's match a calculation with all the electrons."}, "notes": ["A Bader charge is not an oxidation state: in a salt it's usually smaller, and in an alloy it also counts how the atoms share the space.", "Our own script averages the atoms' charges, and gives any maximum of the density on a bond between two like atoms of a non-metal or metalloid to those atoms.", "Electrons between the atoms, as in an electride, count as an atom's unless the density has a maximum there."], "values": {"mean_charges_e": {"Y": 1.55, "Al": 0.76, "Si": -2.31}, "mean_basin_volumes_Å3": {"Y": 16.0, "Al": 14.1, "Si": 28.7}}, "structure": {"cell": {"a": 3.986, "b": 10.328, "c": 5.709}, "sites": [["Y", "4c", 0, 0.3052, 0.25], ["Al", "4a", 0, 0, 0], ["Si", "4c", 0, 0.5985, 0.25]], "relaxed_in": "r²SCAN", "starting_structure": "a measured one from the Crystallography Open Database"}, "ground_state": {"method": "r²SCAN", "program": "our DFT code", "energy_above_hull_meV_per_atom": 0, "magnetic_order": "none"}, "run_times": {"this_property": ["Our DFT code, r²SCAN single point with Bader charges (6 atoms, 750 k-points): 10 s on 4 vCPUs (AMD EPYC)."]}}